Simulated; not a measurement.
{"formula": "Ag2PdRuF8", "space_group": "P-1", "property": "lattice thermal conductivity", "of": {"temperature_K": 300}, "method": {"name": "the phonons' Boltzmann equation with three-phonon, four-phonon and isotope scattering but none by spins, and wave-like tunnelling between branches, on forces from r²SCAN", "program": "The DFT code, phono3py 4.13 and FourPhonon 1.3, with our own scripts for the force constants", "known_error": "In our tests near 300 K, some in PBEsol, crystals that were too anharmonic for this method or had imaginary modes came out at 0.3 to 4 times the measured value."}, "notes": ["The crystal is taken as perfectly ordered, and any mixing of its elements on one kind of site, as in a solid solution, would usually lower the conductivity, and greatly if their masses differ widely.", "The forces are those of the antiferromagnetic state that was calculated, at 0 K. Heat that the spins carry is left out, and so is their scattering of phonons. That scattering would lower the lattice's part, above all where the spins are disordered. In our test at 300 K, MnF₂, MnO and MnTe, and NiO and Fe₂O₃ with a U, came out at 0.7 to 1.4 times their measured conductivities, but Cr₂O₃ at 3.4 times.", "An element's sites are numbered in the order in which the structure lists them.", "Wavevectors q are in the reciprocal axes of the conventional cell.", "The remaining notes are on the crystal's structure and ground state.", "r²SCAN can choose the wrong magnetic order, or give one to a crystal that really has none."], "caution": "Some of these results are doubtful; see the notes after them.", "structure": {"cell": {"a": 4.75, "b": 5.235, "c": 7.03, "alpha": 87.22, "beta": 90.59, "gamma": 87.19}, "sites": [["Ag", "2i", 0.4451, 0.5186, 0.7444], ["Pd", "1a", 0, 0, 0], ["Ru", "1b", 0, 0, 0.5], ["F", "2i", 0.148, 0.1227, 0.7407], ["F", "2i", 0.1112, 0.2962, 0.3497], ["F", "2i", 0.3007, 0.7296, 1.0144], ["F", "2i", 0.3385, 0.8036, 0.4614]], "relaxed_in": "r²SCAN", "starting_structure": "a calculated one from the Alexandria database"}, "values": {"conductivity_W_per_m_K": null}, "ground_state": {"method": "r²SCAN", "program": "dft", "energy_above_hull_meV_per_atom": 36, "magnetic_order": "antiferromagnetic"}, "notes_on_the_results": {"notes": ["The conductivity isn't settled, since at 300 K the calculated widths of its phonons are on average 14.9% of their frequencies, and we trust this perturbation theory only up to 8%. Without four-phonon scattering, whose calculated rates are unsure once they are so high, the mean width would be 8.2%. The fitted force constants give no imaginary phonon.", "The solution itself came to 0.78 W/(m K), as a mean over directions. That and the figures below may be far off, and count as no values. In our tests, crystals that were too anharmonic mostly came out at 0.4 to 0.9 times their measured conductivities, but CuI at 4 times. The force constants were fitted to the forces in 70 randomly displaced supercells, with Born charges found by perturbation theory with PBEsol+U, on the crystal as relaxed in that, with a U of 3.5 eV on Ru.", "By direction, the solution came to 0.62 W/(m K) along a, 0.67 along b and 1.03 along c, and its principal values are 0.47, 0.81 and 1.08. The lowest lies 42° from a.", "The heat capacity is 2.46 MJ/(m³ K). In displacements as large as classical thermal motion's, the cubic forces are 21% of the harmonic ones. The strongest bonds set that figure, which says little of a loosely held atom. Over all the modes, most of which carry little heat, the phonons' widths are on average 14.9% of their frequencies, and would be 8.2% without four-phonon scattering. Four-phonon collisions make 34% of the scattering of those that carry the heat.", "Half of the heat is carried by phonons below 50 cm⁻¹, and nine tenths below 406, in a spectrum that reaches 620. Half is carried by free paths of over 1.0 nm, in modes that hold 3.6% of the heat capacity. Half is carried by phonons that are faster than 1.8 km/s, and half by those that live longer than 0.61 ps. These medians follow whichever modes still carry the heat, so more scattering can raise them. Those figures are of the mean over directions. In the worst one, half of the heat is carried by modes that hold 0.38% of the heat capacity, and the carriers' velocities have a median component that way of 1.4 km/s, and their lifetimes a median of 2.1 ps. In the best, those are 2.9%, 1.5 km/s and 0.41 ps.", "By frequency, in steps of 100 cm⁻¹ from zero, the shares of the heat are 61, 9, 6, 13, 5 and 5%, with 1% above 600. By branch, counted from the lowest at each wavevector, the first 6 carry 20, 20, 11, 1, 2 and 1%, and the other 30 together 46%.", "These are the 8 modes with the largest shares of the heat on this mesh of 693 wavevectors, each with its number of equivalent wavevectors, its frequency, speed and lifetime, and their joint share: branch 1 at q = (0, 0, 1/7), ×2, 6 cm⁻¹, 1.9 km/s, 24 ps, 2.7%; branch 3 at q = (0, 0, 1/7), ×2, 27 cm⁻¹, 3.8 km/s, 4.2 ps, 1.8%; branch 2 at q = (0, 1/9, 0), ×2, 14 cm⁻¹, 2.4 km/s, 9.3 ps, 1.8%; branch 1 at q = (0, 1/9, 0), ×2, 10 cm⁻¹, 1.9 km/s, 14 ps, 1.6%; branch 2 at q = (1/11, 1/9, 0), ×2, 12 cm⁻¹, 1.9 km/s, 14 ps, 1.3%; branch 2 at q = (1/11, 0, 0), ×2, 14 cm⁻¹, 2.2 km/s, 8.4 ps, 1.2%; branch 3 at q = (0, 1/9, 0), ×2, 23 cm⁻¹, 3.4 km/s, 2.8 ps, 1.1%; branch 1 at q = (1/11, 0, 1/7), ×2, 13 cm⁻¹, 2.2 km/s, 7.1 ps, 0.9%. The modes nearest Γ also stand for the longer waves that the mesh misses, so their shares, and those of the lowest frequencies, depend on the mesh. The four-phonon rates are sampled at random, so the lifetime and share of a mode that is scattered mostly that way can be far off.", "It would be 38% higher without four-phonon scattering, the same with one isotope of each element, and 1% lower by relaxation times, which treat every collision as resisting the flow. Tunnelling between modes gives 46% of it, or 0.36 W/(m K), which is left out of the shares of the heat above. Our own correction for the longest sound waves, which phono3py's mesh samples poorly, gives 5% of the conductivity. In grains of 100 nm, whose walls scatter every phonon, it is 0.76 W/(m K), or 97% as much. That includes 0.36 W/(m K) of tunnelling, which was calculated again with the walls' scattering added to the modes' widths. Of the heat in those grains, tunnelling aside, half is carried below 61 cm⁻¹ and nine tenths below 406, and the lowest three branches carry 47%. With tunnelling, the conductivity within such a grain is 0.60 W/(m K) along a, 0.64 along b and 1.01 along c. Tunnelling isn't calculated again for the mean values without four-phonon scattering and with one isotope of each element, but is held at 0.36 W/(m K).", "By the fitted force constants, the lowest optical mode at Γ is 52 cm⁻¹, with 50% of its kinetic energy on Ag and 50% on F (31% on F3 and 12% on F1); and the lowest mode of the waves that double the cell, at q = (1/2, 1/2, 0), is 21 cm⁻¹, with 50% of its kinetic energy on Ag, 21% on F, 16% on Pd and 13% on Ru. Under 40 cm⁻¹ the fit can be off by tens of cm⁻¹, and can hide a weak instability. A mode can be low because its atoms are heavy, so these shares needn't show which atom is held most loosely.", "At 300 K its phonons are strongly damped. Heat then also shifts their frequencies, which is left out, and can change the value by a third or more.", "A separate calculation of its harmonic spectrum, by frozen waves, found no imaginary mode at its own wavevectors.", "The remaining notes are on the crystal's structure and ground state.", "Without a U, the gap in r²SCAN of a compound with moments on an open d shell can be several times too narrow.", "The ground state leaves out spin–orbit coupling, which is strong on Ru, and can change or remove the moments, and with them the order and any gap."]}, "run_times": {"this_property": ["Drawing of randomly displaced supercells: 2 s on 4 vCPUs (AMD EPYC).", "r²SCAN single point, 74 runs (spin-polarised): from 32 s (96 atoms, 4 k-points) to 4.8 min (120 atoms, 2×2×2 k-mesh) on 16 vCPUs, summing to 1.7 h.", "PBEsol+U single point, 3 runs (24 atoms, spin-polarised): from 14 s (36 k-points) to 39 s (128 k-points) on 16 vCPUs, summing to 69 s.", "PBEsol+U single point, 2 runs (24 atoms, 16 k-points, spin-polarised, light settings): 19 to 21 s each on 4 vCPUs (AMD EPYC).", "PBEsol+U search for the lowest filling of the orbitals, 2 runs (24 atoms, 12 k-points, spin-polarised, light settings): 14 s to 1.8 min each on 4 vCPUs (AMD EPYC).", "PBEsol+U relaxation (24 atoms, 54 k-points, spin-polarised, 9 steps): 49 s on 16 vCPUs (AMD EPYC).", "PBEsol+U single point with band energies, 2 runs (24 atoms, 128 k-points, spin-polarised): 47 s (bands at 225 k-points) and 64 s (bands at 107 k-points) on 16 vCPUs (AMD EPYC).", "PBEsol+U DFPT permittivity and Born charges with their ground state (24 atoms, 128 k-points, further k-points of its own for the field's response, spin-polarised): 4.5 min on 16 vCPUs (AMD EPYC).", "phono3py and FourPhonon, phonon Boltzmann transport with three-phonon scattering and randomly sampled four-phonon processes, after a fit of force constants to given forces (12 atoms, 693 three-phonon q-points): 8.3 min on 16 vCPUs (AMD EPYC).", "Together these used 31 vCPU-hours."]}}